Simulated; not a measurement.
{"series": "Permittivity and gap: perovskite ATiO₃ with 2 Bi for A and 2 Sc for Ti in 8 formula units, with its cations in a quasi-random order, stress-free", "what_changes": "A", "about": "These values are gathered from the members' own records, and the series may have further members that aren't given here. A pair of members is compared in the methods that have both. The methods disagree on it if two put it in opposite orders, each by more than any stated margin, and it's otherwise too close to tell if one is within that margin. Signs are counted likewise. A percentage is null where the mean size is within the margin. Agreement between methods doesn't show that they're right.", "quantities": [{"quantity": "1000 over the mean static permittivity", "methods_and_checks": [{"for": ["Ba"], "about": "DFT in VASP at 0 K, in small ordered cells, from structures that the learned potential PET-MAD proposed. Each functional has its own relaxations. A ferroelectric cell's permittivity is that of one frozen domain. So a dopant or strain that makes it more polar can lower it here, and yet raise it at room temperature, by bringing the Curie point nearer. No such permittivity has a check against measurements. Of the checks against measurements that bear on such cells, r²SCAN+rVV10 passed 2 and missed 3, as the members' records say. It missed the check of changes with doping and alloying. A doped cell is one arrangement in one shape of cell, either of which can decide the sign of a change."}, {"for": ["Ca"], "about": "DFT in VASP at 0 K, in small ordered cells, from structures that the learned potential PET-MAD proposed. Each functional has its own relaxations. A ferroelectric cell's permittivity is that of one frozen domain. So a dopant or strain that makes it more polar can lower it here, and yet raise it at room temperature, by bringing the Curie point nearer. No such permittivity has a check against measurements. Of the checks against measurements that bear on such cells, r²SCAN+rVV10 passed 2 and missed 3, as the members' records say. It missed the check of changes with doping and alloying. A doped cell is one arrangement in one shape of cell, either of which can decide the sign of a change. Undoped CaTiO₃'s permittivity in r²SCAN+rVV10 is about 290 to 590 along its axes, against a measured 170 at room temperature (quoted by Železný and others)."}, {"for": ["Sr"], "about": "DFT in VASP at 0 K, in small ordered cells, from structures that the learned potential PET-MAD proposed. Each functional has its own relaxations. A ferroelectric cell's permittivity is that of one frozen domain. So a dopant or strain that makes it more polar can lower it here, and yet raise it at room temperature, by bringing the Curie point nearer. No such permittivity has a check against measurements. Of the checks against measurements that bear on such cells, r²SCAN+rVV10 passed 2 and missed 3, as the members' records say. It missed the check of changes with doping and alloying. A doped cell is one arrangement in one shape of cell, either of which can decide the sign of a change. Undoped SrTiO₃ is slightly ferroelectric here in r²SCAN+rVV10 and PBEsol, but not in the LDA, so a change that undoes this can raise its permittivity. The real crystal isn't polar even when cold, because of its ions' quantum motion, which is left out here."}], "members": [{"member": "Ba", "note": "As the cell repeats, its added Bi and Sc atoms form endless rows of sites under 4 Å apart. By formal charges, its ions' shifts give a polarisation in µC/cm² of 41.4 in r²SCAN+rVV10, 40.6 in PBEsol and 37.4 in the LDA. Its own record lists a doubt.", "r²SCAN+rVV10": 18.5, "PBEsol": 18.0, "LDA": 17.0}, {"member": "Ca", "note": "As the cell repeats, its added Bi and Sc atoms form endless rows of sites under 4 Å apart. By formal charges, its ions' shifts give a polarisation in µC/cm² of 17 in r²SCAN+rVV10, 15.9 in PBEsol and 12.3 in the LDA. Its own record lists a doubt.", "r²SCAN+rVV10": 12.2, "PBEsol": 12.8, "LDA": 10.1}, {"member": "Sr", "note": "As the cell repeats, its added Bi and Sc atoms form endless rows of sites under 4 Å apart. By formal charges, its ions' shifts give a polarisation in µC/cm² of 29 in r²SCAN+rVV10, 31.7 in PBEsol and 29 in the LDA. Its own record lists a doubt.", "r²SCAN+rVV10": 16.2, "PBEsol": 17.7, "LDA": 16.2}], "agreement": {"margin": 0.4, "all methods": {"on_each_member's_sign": {"agree": 3, "disagree": 0}, "on_each_pair's_order": {"agree": 2, "disagree": 0, "too_close_to_tell": 1}}, "PBEsol against r²SCAN+rVV10": {"on_each_member's_sign": {"agree": 3, "disagree": 0}, "on_each_pair's_order": {"agree": 2, "disagree": 0, "too_close_to_tell": 1}, "mean_difference": 0.533, "mean_absolute_difference_as_percent_of_the_mean_size": 5.5, "mean_absolute_difference_in_changes_between_members_as_percent_of_their_mean_size": 31.7}, "LDA against r²SCAN+rVV10": {"on_each_member's_sign": {"agree": 3, "disagree": 0}, "on_each_pair's_order": {"agree": 3, "disagree": 0}, "mean_difference": -1.2, "mean_absolute_difference_as_percent_of_the_mean_size": 7.7, "mean_absolute_difference_in_changes_between_members_as_percent_of_their_mean_size": 33.3}}}, {"quantity": "the permittivity between fields of ±1 MV/cm along the most polarisable axis", "methods_and_checks": ["DFT in VASP at 0 K, in small ordered cells, from structures that the learned potential PET-MAD proposed. Each functional has its own relaxations. Of the checks against measurements that bear on such cells, r²SCAN+rVV10 passed none and missed 1, as the members' records say. A doped cell is one arrangement in one shape of cell, either of which can decide the sign of a change."], "members": [{"member": "Ba", "note": "As the cell repeats, its added Bi and Sc atoms form endless rows of sites under 4 Å apart. Its own record lists a doubt.", "r²SCAN+rVV10": 71.7, "PBEsol": 107.0, "LDA": 112.0}, {"member": "Ca", "note": "As the cell repeats, its added Bi and Sc atoms form endless rows of sites under 4 Å apart. The field switches it in PBEsol and the LDA. Its own record lists a doubt.", "r²SCAN+rVV10": 145.0, "PBEsol": 150.0, "LDA": 176.0}, {"member": "Sr", "note": "As the cell repeats, its added Bi and Sc atoms form endless rows of sites under 4 Å apart. The field switches it in every functional. Its own record lists a doubt.", "r²SCAN+rVV10": 226.0, "PBEsol": 299.0, "LDA": 260.0}], "agreement": {"margin": 6.8, "all methods": {"on_each_member's_sign": {"agree": 3, "disagree": 0}, "on_each_pair's_order": {"agree": 3, "disagree": 0}}, "PBEsol against r²SCAN+rVV10": {"on_each_member's_sign": {"agree": 3, "disagree": 0}, "on_each_pair's_order": {"agree": 3, "disagree": 0}, "mean_difference": 37.8, "mean_absolute_difference_as_percent_of_the_mean_size": 25.6, "mean_absolute_difference_in_changes_between_members_as_percent_of_their_mean_size": 44.1}, "LDA against r²SCAN+rVV10": {"on_each_member's_sign": {"agree": 3, "disagree": 0}, "on_each_pair's_order": {"agree": 3, "disagree": 0}, "mean_difference": 35.1, "mean_absolute_difference_as_percent_of_the_mean_size": 23.8, "mean_absolute_difference_in_changes_between_members_as_percent_of_their_mean_size": 6.0}}}, {"quantity": "the gap, in eV", "methods_and_checks": ["DFT in VASP at 0 K, in small ordered cells, from structures that the learned potential PET-MAD proposed. Each functional has its own relaxations, but for the hybrids and any G₀W₀, which are on the r²SCAN+rVV10 structures. Of the checks against measurements that bear on such cells, HSE06 passed 1 and missed none, as the members' records say. A doped cell is one arrangement in one shape of cell, either of which can decide the sign of a change."], "members": [{"member": "Ba", "note": "As the cell repeats, its added Bi and Sc atoms form endless rows of sites under 4 Å apart. Its own record lists a doubt.", "r²SCAN+rVV10": 2.9, "PBEsol": 2.54, "LDA": 2.49, "HSE06": 4.08, "dielectric-dependent hybrid": 4.14}, {"member": "Ca", "note": "As the cell repeats, its added Bi and Sc atoms form endless rows of sites under 4 Å apart. Its own record lists a doubt.", "r²SCAN+rVV10": 2.41, "PBEsol": 2.07, "LDA": 1.89, "HSE06": 3.4, "dielectric-dependent hybrid": 3.45}, {"member": "Sr", "note": "As the cell repeats, its added Bi and Sc atoms form endless rows of sites under 4 Å apart. Its own record lists a doubt.", "r²SCAN+rVV10": 2.78, "PBEsol": 2.44, "LDA": 2.3, "HSE06": 3.92, "dielectric-dependent hybrid": 3.97}], "agreement": {"margin": 0.02, "all methods": {"on_each_member's_sign": {"agree": 3, "disagree": 0}, "on_each_pair's_order": {"agree": 3, "disagree": 0}}, "PBEsol against r²SCAN+rVV10": {"on_each_member's_sign": {"agree": 3, "disagree": 0}, "on_each_pair's_order": {"agree": 3, "disagree": 0}, "mean_difference": -0.347, "mean_absolute_difference_as_percent_of_the_mean_size": 12.9, "mean_absolute_difference_in_changes_between_members_as_percent_of_their_mean_size": 4.1}, "LDA against r²SCAN+rVV10": {"on_each_member's_sign": {"agree": 3, "disagree": 0}, "on_each_pair's_order": {"agree": 3, "disagree": 0}, "mean_difference": -0.47, "mean_absolute_difference_as_percent_of_the_mean_size": 17.4, "mean_absolute_difference_in_changes_between_members_as_percent_of_their_mean_size": 22.4}, "HSE06 against r²SCAN+rVV10": {"on_each_member's_sign": {"agree": 3, "disagree": 0}, "on_each_pair's_order": {"agree": 3, "disagree": 0}, "mean_difference": 1.1, "mean_absolute_difference_as_percent_of_the_mean_size": 40.9, "mean_absolute_difference_in_changes_between_members_as_percent_of_their_mean_size": 38.8}, "dielectric-dependent hybrid against r²SCAN+rVV10": {"on_each_member's_sign": {"agree": 3, "disagree": 0}, "on_each_pair's_order": {"agree": 3, "disagree": 0}, "mean_difference": 1.16, "mean_absolute_difference_as_percent_of_the_mean_size": 42.9, "mean_absolute_difference_in_changes_between_members_as_percent_of_their_mean_size": 40.8}}}]}